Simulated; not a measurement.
{"material": "Tl on GaN(10-10)", "family": "contacts to nitride semiconductors", "design": {"semiconductor": "GaN", "face": "(10-10)", "contact": "Tl"}, "name": "Tl on GaN(10-10)", "semiconductor": "GaN", "semiconductor_face": "(10-10)", "contact": "Tl", "contact_structure": "hcp", "contact_space_group": "P6_3/mmc", "spin": "none, so any magnetic order is left out", "terminating_element": null, "segregated_element": null, "method": "Periodic cells of alternating semiconductor and contact, each with two interfaces and its own orientation of the contact, which takes the strain. The learned potential PET-MAD chose each cell's endings and arrangement. Our DFT code then relaxed all but the semiconductor's middle in r²SCAN (PAW, 480 eV). A barrier joins r²SCAN's Fermi level to the bulk's HSE06 band edges through the electrostatic potential in that middle, with spin–orbit coupling in the valence edge. It and the interface energy are means of the cell's two interfaces. The interface energy is against the bulk semiconductor and the strained contact, whose strain energy is the learned potential's, at the chemical potentials given, which are in the middle of any range that is left free, and against the pure element for any added atoms. That with no reservoir has each cell at the potentials that favour it least, of those that the two crystals allow. A relaxation has settled once its forces are under 0.12 eV/Å and the next step promises under 0.03 eV, or once they are under 0.35 eV/Å and two steps have gained under 0.03 eV.", "check_against_measurements": {"summary": "This method failed its comparison with measurements on such contacts. Against published electron barriers of 13 contacts on GaN and AlN, it was 1.16 eV off (root mean square), though studies of n-type and p-type layers differ by more than that among themselves. Within one study, the difference between two contacts was 1.00 eV off, which is worse than the 0.42 eV of predicting none. AlGaN₂, BN, most compounds and interface energies are unchecked. That comparison came before the search was made to favour stoichiometric faces, and a rerun of most of its cases was still worse than predicting none. The calculated gaps of GaN and AlN are 3.15 and 5.61 eV, against a measured 3.43 (Liu et al., MRS Proceedings) and 6.02 (Physical Review B 82, 075208, 2010). So these values are this method's, and aren't known to be a real contact's.", "properties": {}}, "notes": ["every interface is clean and at 0 K; the search lets the outer 3 to 4 Å of each crystal mix, which for a reactive metal can take up most or all of the contact, as that may be only 11 Å thick", "the search is short and can miss the lowest arrangement, and the barriers have no image lowering or band bending", "the k-mesh is shifted to leave out the zone's centre, so states at a band's very edge aren't sampled; a negative barrier means that the Fermi level lies in the band, and its size is rough", "VASP supplied the band edges' small steps from the k-mesh to the true extrema, and the spin–orbit shift", "in choosing the cells, any more or less N than a stoichiometric face has was priced at whichever end of the semiconductor's range of chemical potentials favours it least"], "electron_barrier_eV": 1.09, "hole_barrier_eV": 2.06, "hse06_band_gap_eV": 3.15, "interface_energy_J_per_m2": 1.55, "interface_energy_with_no_reservoir_J_per_m2": 1.55, "values_are": "means over the cells", "cells_without_a_result": 0, "barrier_standard_error_eV": 0.19, "barrier_standard_error_is": "from the 0.27 eV by which such a contact's cells usually scatter", "chemical_potentials_against_the_elements_eV": {"Ga": -0.65, "N": -0.65, "Tl": 0.0}, "cells": [{"contact_face": "(0001)", "contact_strains_percent": [4.2, -2.0], "area_angstrom2": 33.1, "formula": "Ga32N32Tl18", "electron_barrier_eV": 1.12, "hole_barrier_eV": 2.03, "interface_energy_J_per_m2": 1.54, "k_mesh": [6, 6, 1], "largest_force_eV_per_angstrom": 0.086, "relaxation_settled": true, "thickest_mixed_layer_angstrom": 0.0, "contact_atoms": 18, "contact_atoms_over_3.6_angstrom_from_the_semiconductors": 12, "structure_from_the_learned_potential": {"lattice_angstrom": [[3.188, 5.194, 0.0], [-3.188, 5.194, 0.0], [-1.171, -2.614, 39.252]], "species": ["Tl", "Tl", "Tl", "Tl", "Tl", "Tl", "N", "N", "Ga", "Ga", "N", "N", "Ga", "Ga", "Ga", "N", "N", "Ga", "N", "N", "Ga", "Ga", "Ga", "N", "Ga", "N", "Ga", "N", "Ga", "N", "Ga", "N", "Ga", "N", "Ga", "N", "Ga", "N", "Ga", "N", "Ga", "N", "Ga", "N", "Ga", "N", "Ga", "N", "Ga", "N", "Ga", "N", "Ga", "N", "Ga", "Ga", "N", "N", "N", "N", "Ga", "Ga", "Ga", "Ga", "N", "N", "Ga", "Ga", "N", "N", "Tl", "Tl", "Tl", "Tl", "Tl", "Tl", "Tl", "Tl", "Tl", "Tl", "Tl", "Tl"], "cartesian_positions_angstrom": [[2.793, 4.775, -15.548], [-0.264, 6.465, -15.513], [-0.381, 2.985, -15.28], [-1.756, 5.093, -12.921], [1.584, 3.2, -12.548], [1.528, 6.997, -12.317], [-1.594, 3.193, -10.079], [1.595, 3.258, -10.08], [-1.596, 5.08, -10.021], [1.595, 5.144, -9.986], [-0.019, 5.836, -9.207], [0.016, 0.642, -9.204], [0.009, 2.599, -9.22], [-0.008, 7.793, -9.217], [-0.004, 5.176, -7.323], [0.002, 3.226, -7.356], [-0.003, 8.42, -7.355], [0.003, 10.37, -7.321], [1.593, 5.83, -6.442], [-1.595, 5.832, -6.434], [1.595, 7.788, -6.44], [-1.594, 7.79, -6.434], [1.594, 5.192, -4.586], [1.594, 3.238, -4.6], [-1.594, 5.19, -4.583], [-1.594, 3.236, -4.603], [0.0, 2.599, -3.682], [0.0, 0.642, -3.682], [0.0, 7.792, -3.682], [0.0, 5.836, -3.682], [0.0, 0.002, -1.841], [0.0, 8.433, -1.841], [0.0, 5.196, -1.841], [0.0, 3.239, -1.841], [1.594, 2.599, -0.92], [-1.594, 5.836, -0.92], [-1.594, 2.599, -0.92], [1.594, 5.836, -0.92], [-1.594, 5.196, 0.92], [-1.594, 3.239, 0.92], [1.594, 5.196, 0.92], [1.594, 3.239, 0.92], [0.0, 7.792, 1.841], [0.0, 5.836, 1.841], [0.0, 2.599, 1.841], [0.0, 0.642, 1.841], [0.0, 5.196, 3.682], [0.0, 3.239, 3.682], [0.0, 0.002, 3.682], [0.0, 8.433, 3.682], [-1.594, 2.597, 4.587], [1.594, 5.837, 4.6], [1.595, 2.595, 4.584], [-1.595, 5.834, 4.603], [1.594, 5.198, 6.434], [-1.594, 5.197, 6.44], [1.594, 3.241, 6.433], [-1.594, 3.24, 6.441], [0.002, 5.832, 7.354], [-0.003, 0.638, 7.355], [0.004, 2.588, 7.324], [-0.003, 7.782, 7.323], [0.008, 5.209, 9.216], [-0.009, 10.402, 9.218], [-0.018, 8.446, 9.204], [0.018, 3.252, 9.206], [1.594, 7.755, 9.989], [-1.593, 7.693, 10.024], [1.593, 5.868, 10.081], [-1.595, 5.804, 10.078], [-1.547, 4.406, 12.313], [1.593, 5.773, 12.543], [-1.457, 7.678, 12.92], [-2.829, 5.58, 15.292], [0.239, 3.865, 15.516], [0.373, 7.369, 15.541], [1.678, 5.624, 18.185], [-1.578, 3.913, 18.297], [-1.572, 7.338, 18.255], [-2.873, 5.62, 21.066], [0.386, 3.916, 20.959], [0.38, 7.335, 21.001]]}, "structure_relaxed_in_r2scan": {"lattice_angstrom": [[3.188, 5.194, 0.0], [-3.188, 5.194, 0.0], [-1.331, -2.591, 39.273]], "species": ["Tl", "Tl", "Tl", "Tl", "Tl", "Tl", "N", "N", "Ga", "Ga", "N", "N", "Ga", "Ga", "Ga", "N", "N", "Ga", "N", "N", "Ga", "Ga", "Ga", "N", "Ga", "N", "Ga", "N", "Ga", "N", "Ga", "N", "Ga", "N", "Ga", "N", "Ga", "N", "Ga", "N", "Ga", "N", "Ga", "N", "Ga", "N", "Ga", "N", "Ga", "N", "Ga", "N", "Ga", "N", "Ga", "Ga", "N", "N", "N", "N", "Ga", "Ga", "Ga", "Ga", "N", "N", "Ga", "Ga", "N", "N", "Tl", "Tl", "Tl", "Tl", "Tl", "Tl", "Tl", "Tl", "Tl", "Tl", "Tl", "Tl"], "cartesian_positions_angstrom": [[2.779, 4.866, -15.503], [-0.311, 6.47, -15.527], [-0.395, 3.026, -15.22], [-1.695, 5.117, -12.883], [1.664, 3.205, -12.545], [1.584, 7.029, -12.275], [-1.599, 3.201, -10.072], [1.589, 3.275, -10.076], [-1.603, 5.092, -10.043], [1.581, 5.163, -10.01], [-0.031, 5.845, -9.198], [0.011, 0.648, -9.202], [0.005, 2.606, -9.221], [-0.016, 7.803, -9.218], [-0.009, 5.179, -7.335], [-0.0, 3.231, -7.35], [-0.006, 8.426, -7.349], [-0.001, 10.374, -7.336], [1.59, 5.833, -6.444], [-1.599, 5.834, -6.435], [1.591, 7.791, -6.442], [-1.598, 7.792, -6.435], [1.594, 5.193, -4.594], [1.594, 3.239, -4.596], [-1.595, 5.19, -4.591], [-1.594, 3.236, -4.6], [0.0, 2.599, -3.682], [0.0, 0.642, -3.682], [0.0, 7.792, -3.682], [0.0, 5.836, -3.682], [0.0, 0.002, -1.841], [0.0, 8.433, -1.841], [0.0, 5.196, -1.841], [0.0, 3.239, -1.841], [1.594, 2.599, -0.92], [-1.594, 5.836, -0.92], [-1.594, 2.599, -0.92], [1.594, 5.836, -0.92], [-1.594, 5.196, 0.92], [-1.594, 3.239, 0.92], [1.594, 5.196, 0.92], [1.594, 3.239, 0.92], [0.0, 7.792, 1.841], [0.0, 5.836, 1.841], [0.0, 2.599, 1.841], [0.0, 0.642, 1.841], [0.0, 5.196, 3.682], [0.0, 3.239, 3.682], [0.0, 0.002, 3.682], [0.0, 8.433, 3.682], [-1.594, 2.597, 4.594], [1.594, 5.836, 4.596], [1.595, 2.594, 4.591], [-1.594, 5.834, 4.599], [1.597, 5.197, 6.434], [-1.592, 5.196, 6.442], [1.599, 3.238, 6.435], [-1.59, 3.238, 6.444], [0.006, 5.831, 7.348], [-0.0, 0.636, 7.349], [0.009, 2.584, 7.334], [0.001, 7.779, 7.335], [0.016, 5.208, 9.217], [-0.005, 10.4, 9.22], [-0.011, 8.442, 9.201], [0.031, 3.25, 9.198], [1.607, 7.762, 10.01], [-1.586, 7.692, 10.042], [1.6, 5.874, 10.075], [-1.589, 5.8, 10.071], [-1.576, 4.434, 12.272], [1.529, 5.803, 12.544], [-1.482, 7.721, 12.882], [-2.77, 5.629, 15.211], [0.341, 3.876, 15.532], [0.443, 7.47, 15.499], [1.61, 5.63, 18.136], [-1.677, 3.892, 18.328], [-1.631, 7.3, 18.256], [-2.858, 5.637, 21.133], [0.42, 3.901, 20.948], [0.379, 7.308, 21.023]]}}, {"contact_face": "(10-11)", "contact_strains_percent": [0.3, -2.0], "area_angstrom2": 66.2, "formula": "Ga64N64Tl30", "electron_barrier_eV": 1.07, "hole_barrier_eV": 2.08, "interface_energy_J_per_m2": 1.57, "k_mesh": [4, 4, 1], "largest_force_eV_per_angstrom": 0.099, "relaxation_settled": true, "thickest_mixed_layer_angstrom": 0.0, "contact_atoms": 30, "contact_atoms_over_3.6_angstrom_from_the_semiconductors": 18, "structure_from_the_learned_potential": {"lattice_angstrom": [[6.377, 5.194, 0.0], [-6.377, 5.194, 0.0], [2.525, -0.773, 36.29]], "species": ["Tl", "Tl", "Tl", "Tl", "Tl", "Tl", "Tl", "Tl", "Tl", "Tl", "Tl", "Tl", "N", "N", "N", "N", "Ga", "Ga", "Ga", "Ga", "N", "Ga", "N", "N", "Ga", "Ga", "Ga", "N", "Ga", "N", "Ga", "N", "Ga", "N", "N", "Ga", "N", "N", "N", "N", "Ga", "Ga", "Ga", "Ga", "Ga", "N", "Ga", "N", "Ga", "N", "Ga", "N", "Ga", "N", "Ga", "N", "Ga", "N", "Ga", "N", "Ga", "N", "Ga", "N", "Ga", "N", "Ga", "N", "Ga", "N", "Ga", "N", "Ga", "N", "Ga", "N", "Ga", "N", "Ga", "N", "Ga", "N", "Ga", "N", "Ga", "N", "Ga", "N", "Ga", "N", "Ga", "N", "Ga", "N", "Ga", "N", "Ga", "N", "Ga", "N", "Ga", "N", "Ga", "N", "Ga", "N", "Ga", "N", "Ga", "Ga", "Ga", "Ga", "N", "N", "N", "N", "Ga", "N", "N", "Ga", "N", "Ga", "N", "Ga", "N", "Ga", "Ga", "Ga", "N", "N", "Ga", "N", "Ga", "Ga", "Ga", "Ga", "N", "N", "N", "N", "Tl", "Tl", "Tl", "Tl", "Tl", "Tl", "Tl", "Tl", "Tl", "Tl", "Tl", "Tl", "Tl", "Tl", "Tl", "Tl", "Tl", "Tl"], "cartesian_positions_angstrom": [[0.164, 9.924, -15.703], [0.003, 6.412, -15.604], [0.143, 2.928, -15.436], [3.373, 6.512, -15.424], [-2.971, 4.786, -15.185], [3.456, 3.031, -15.083], [1.48, 5.026, -12.978], [5.046, 5.069, -12.915], [1.51, 8.282, -12.592], [-1.557, 3.116, -12.506], [1.574, 1.801, -12.304], [-1.544, 6.984, -12.274], [1.593, 8.45, -10.096], [-1.593, 3.261, -10.078], [1.59, 3.194, -10.079], [-1.592, 8.389, -10.069], [4.781, 5.083, -10.03], [1.595, 5.08, -10.033], [-1.588, 5.15, -9.982], [-4.789, 5.134, -9.973], [3.186, 5.833, -9.245], [3.184, 7.792, -9.245], [-0.023, 0.643, -9.201], [0.026, 5.837, -9.201], [0.014, 7.795, -9.214], [-0.008, 2.599, -9.212], [-3.19, 7.794, -9.199], [-3.192, 5.839, -9.178], [3.188, 5.185, -7.339], [-3.189, 3.217, -7.369], [-0.006, 10.37, -7.32], [0.004, 8.421, -7.353], [0.006, 5.177, -7.32], [-0.003, 3.227, -7.353], [3.187, 3.235, -7.347], [-3.189, 5.167, -7.31], [4.777, 5.832, -6.44], [1.599, 5.832, -6.439], [-4.786, 5.83, -6.436], [-1.592, 5.831, -6.437], [-1.597, 2.595, -6.438], [1.597, 7.788, -6.437], [-1.593, 7.79, -6.437], [1.593, 2.596, -6.435], [1.596, 5.191, -4.586], [1.593, 3.237, -4.6], [-1.593, 5.191, -4.584], [-1.596, 3.236, -4.603], [4.781, 5.191, -4.587], [-1.594, 8.431, -4.601], [-4.783, 5.191, -4.583], [1.595, 8.43, -4.602], [0.0, 2.599, -3.682], [0.0, 0.642, -3.682], [-3.188, 2.599, -3.682], [3.188, 5.836, -3.682], [3.188, 2.599, -3.682], [-3.188, 5.836, -3.682], [0.0, 7.792, -3.682], [0.0, 5.836, -3.682], [3.188, 5.196, -1.841], [3.188, 3.239, -1.841], [0.0, 5.196, -1.841], [0.0, 3.239, -1.841], [0.0, 0.002, -1.841], [0.0, 8.433, -1.841], [-3.188, 5.196, -1.841], [-3.188, 3.239, -1.841], [1.594, 2.599, -0.92], [-4.783, 5.836, -0.92], [-1.594, 2.599, -0.92], [4.783, 5.836, -0.92], [-1.594, 7.792, -0.92], [-1.594, 5.836, -0.92], [1.594, 7.792, -0.92], [1.594, 5.836, -0.92], [4.783, 5.196, 0.92], [-1.594, 8.433, 0.92], [1.594, 5.196, 0.92], [1.594, 3.239, 0.92], [-4.783, 5.196, 0.92], [1.594, 8.433, 0.92], [-1.594, 5.196, 0.92], [-1.594, 3.239, 0.92], [3.188, 2.599, 1.841], [-3.188, 5.836, 1.841], [0.0, 2.599, 1.841], [0.0, 0.642, 1.841], [0.0, 7.792, 1.841], [0.0, 5.836, 1.841], [-3.188, 2.599, 1.841], [3.188, 5.836, 1.841], [0.0, 0.002, 3.682], [0.0, 8.433, 3.682], [3.188, 5.196, 3.682], [3.188, 3.239, 3.682], [-3.188, 5.196, 3.682], [-3.188, 3.239, 3.682], [0.0, 5.196, 3.682], [0.0, 3.239, 3.682], [-1.592, 7.79, 4.587], [-1.595, 5.836, 4.6], [1.595, 2.596, 4.584], [-4.784, 5.836, 4.602], [1.593, 7.79, 4.587], [1.595, 5.836, 4.6], [-1.595, 2.596, 4.585], [4.783, 5.836, 4.602], [1.596, 5.199, 6.434], [-4.785, 5.197, 6.437], [-1.595, 5.199, 6.436], [4.786, 5.198, 6.438], [-1.597, 3.24, 6.437], [1.597, 3.24, 6.436], [1.59, 8.435, 6.44], [-1.588, 8.435, 6.44], [-0.0, 2.579, 7.312], [0.001, 5.84, 7.346], [-3.192, 5.832, 7.352], [-3.182, 7.782, 7.319], [3.191, 5.832, 7.353], [3.184, 7.783, 7.323], [0.0, 0.628, 7.368], [0.002, 7.79, 7.34], [0.001, 3.254, 9.177], [0.002, 5.209, 9.196], [3.198, 5.21, 9.211], [-3.202, 5.208, 9.212], [-3.214, 3.251, 9.202], [3.211, 3.254, 9.2], [0.004, 10.402, 9.244], [0.002, 8.443, 9.244], [1.601, 2.551, 9.972], [-1.6, 2.566, 9.994], [1.594, 7.692, 10.037], [-1.592, 7.695, 10.028], [-1.597, 5.806, 10.065], [1.597, 5.805, 10.078], [4.782, 5.87, 10.082], [-4.781, 5.867, 10.094], [-1.645, 4.396, 12.269], [1.613, 4.422, 12.298], [4.736, 5.654, 12.506], [-4.704, 5.703, 12.583], [-1.786, 7.633, 12.906], [1.768, 7.643, 12.992], [-0.212, 5.616, 15.088], [-0.197, 2.198, 15.147], [-0.167, 9.092, 15.455], [3.076, 5.613, 15.502], [-3.161, 3.889, 15.612], [-3.316, 7.416, 15.668], [-5.158, 5.641, 17.951], [1.201, 7.349, 18.055], [1.154, 3.9, 18.033], [-1.771, 5.704, 18.232], [-1.806, 2.188, 18.247], [4.51, 3.886, 18.366]]}, "structure_relaxed_in_r2scan": {"lattice_angstrom": [[6.377, 5.194, 0.0], [-6.377, 5.194, 0.0], [2.756, -0.705, 36.241]], "species": ["Tl", "Tl", "Tl", "Tl", "Tl", "Tl", "Tl", "Tl", "Tl", "Tl", "Tl", "Tl", "N", "N", "N", "N", "Ga", "Ga", "Ga", "Ga", "N", "Ga", "N", "N", "Ga", "Ga", "Ga", "N", "Ga", "N", "Ga", "N", "Ga", "N", "N", "Ga", "N", "N", "N", "N", "Ga", "Ga", "Ga", "Ga", "Ga", "N", "Ga", "N", "Ga", "N", "Ga", "N", "Ga", "N", "Ga", "N", "Ga", "N", "Ga", "N", "Ga", "N", "Ga", "N", "Ga", "N", "Ga", "N", "Ga", "N", "Ga", "N", "Ga", "N", "Ga", "N", "Ga", "N", "Ga", "N", "Ga", "N", "Ga", "N", "Ga", "N", "Ga", "N", "Ga", "N", "Ga", "N", "Ga", "N", "Ga", "N", "Ga", "N", "Ga", "N", "Ga", "N", "Ga", "N", "Ga", "N", "Ga", "N", "Ga", "Ga", "Ga", "Ga", "N", "N", "N", "N", "Ga", "N", "N", "Ga", "N", "Ga", "N", "Ga", "N", "Ga", "Ga", "Ga", "N", "N", "Ga", "N", "Ga", "Ga", "Ga", "Ga", "N", "N", "N", "N", "Tl", "Tl", "Tl", "Tl", "Tl", "Tl", "Tl", "Tl", "Tl", "Tl", "Tl", "Tl", "Tl", "Tl", "Tl", "Tl", "Tl", "Tl"], "cartesian_positions_angstrom": [[-0.011, 9.93, -15.695], [0.077, 6.412, -15.534], [0.167, 2.864, -15.343], [3.374, 6.502, -15.384], [-3.12, 4.974, -15.207], [3.496, 3.019, -14.885], [1.514, 5.051, -12.937], [4.956, 5.157, -12.843], [1.5, 8.376, -12.57], [-1.572, 3.231, -12.513], [1.573, 1.806, -12.276], [-1.501, 6.976, -12.243], [1.596, 8.463, -10.083], [-1.589, 3.272, -10.077], [1.594, 3.204, -10.089], [-1.585, 8.394, -10.075], [4.796, 5.096, -10.054], [1.605, 5.091, -10.025], [-1.579, 5.169, -10.018], [-4.786, 5.16, -10.02], [3.198, 5.837, -9.235], [3.188, 7.802, -9.249], [-0.016, 0.648, -9.19], [0.036, 5.844, -9.191], [0.018, 7.804, -9.212], [-0.006, 2.604, -9.218], [-3.184, 7.799, -9.208], [-3.184, 5.844, -9.18], [3.194, 5.187, -7.348], [-3.186, 3.222, -7.365], [-0.0, 10.374, -7.333], [0.005, 8.426, -7.345], [0.009, 5.18, -7.33], [0.001, 3.231, -7.35], [3.19, 3.239, -7.347], [-3.186, 5.171, -7.331], [4.782, 5.834, -6.44], [1.603, 5.833, -6.44], [-4.78, 5.832, -6.438], [-1.59, 5.832, -6.441], [-1.594, 2.597, -6.441], [1.6, 7.791, -6.44], [-1.592, 7.792, -6.439], [1.596, 2.597, -6.439], [1.596, 5.192, -4.593], [1.594, 3.237, -4.598], [-1.594, 5.192, -4.593], [-1.595, 3.237, -4.6], [4.782, 5.192, -4.593], [-1.594, 8.431, -4.598], [-4.783, 5.192, -4.592], [1.596, 8.431, -4.599], [0.0, 2.599, -3.682], [0.0, 0.642, -3.682], [-3.188, 2.599, -3.682], [3.188, 5.836, -3.682], [3.188, 2.599, -3.682], [-3.188, 5.836, -3.682], [0.0, 7.792, -3.682], [0.0, 5.836, -3.682], [3.188, 5.196, -1.841], [3.188, 3.239, -1.841], [0.0, 5.196, -1.841], [0.0, 3.239, -1.841], [0.0, 0.002, -1.841], [0.0, 8.433, -1.841], [-3.188, 5.196, -1.841], [-3.188, 3.239, -1.841], [1.594, 2.599, -0.92], [-4.783, 5.836, -0.92], [-1.594, 2.599, -0.92], [4.783, 5.836, -0.92], [-1.594, 7.792, -0.92], [-1.594, 5.836, -0.92], [1.594, 7.792, -0.92], [1.594, 5.836, -0.92], [4.783, 5.196, 0.92], [-1.594, 8.433, 0.92], [1.594, 5.196, 0.92], [1.594, 3.239, 0.92], [-4.783, 5.196, 0.92], [1.594, 8.433, 0.92], [-1.594, 5.196, 0.92], [-1.594, 3.239, 0.92], [3.188, 2.599, 1.841], [-3.188, 5.836, 1.841], [0.0, 2.599, 1.841], [0.0, 0.642, 1.841], [0.0, 7.792, 1.841], [0.0, 5.836, 1.841], [-3.188, 2.599, 1.841], [3.188, 5.836, 1.841], [0.0, 0.002, 3.682], [0.0, 8.433, 3.682], [3.188, 5.196, 3.682], [3.188, 3.239, 3.682], [-3.188, 5.196, 3.682], [-3.188, 3.239, 3.682], [0.0, 5.196, 3.682], [0.0, 3.239, 3.682], [-1.593, 7.79, 4.594], [-1.594, 5.836, 4.597], [1.594, 2.597, 4.593], [-4.784, 5.836, 4.598], [1.593, 7.79, 4.594], [1.594, 5.836, 4.597], [-1.595, 2.597, 4.593], [4.783, 5.836, 4.599], [1.592, 5.2, 6.438], [-4.788, 5.199, 6.439], [-1.597, 5.2, 6.439], [4.783, 5.199, 6.44], [-1.597, 3.241, 6.44], [1.592, 3.241, 6.438], [1.588, 8.436, 6.44], [-1.594, 8.436, 6.442], [-0.002, 2.581, 7.334], [-0.001, 5.843, 7.345], [-3.194, 5.835, 7.346], [-3.191, 7.783, 7.334], [3.188, 5.835, 7.348], [3.183, 7.784, 7.332], [-0.003, 0.631, 7.362], [-0.003, 7.791, 7.344], [-0.003, 3.256, 9.177], [-0.004, 5.207, 9.206], [3.196, 5.214, 9.215], [-3.209, 5.217, 9.215], [-3.218, 3.258, 9.192], [3.204, 3.258, 9.192], [0.0, 10.416, 9.246], [-0.004, 8.449, 9.235], [1.594, 2.582, 10.04], [-1.603, 2.589, 10.041], [1.591, 7.696, 10.016], [-1.604, 7.701, 10.026], [-1.602, 5.811, 10.072], [1.594, 5.814, 10.084], [4.778, 5.881, 10.075], [-4.785, 5.881, 10.08], [-1.69, 4.376, 12.248], [1.593, 4.424, 12.282], [4.704, 5.697, 12.493], [-4.736, 5.738, 12.561], [-1.777, 7.632, 12.85], [1.704, 7.63, 12.974], [-0.222, 5.633, 14.959], [-0.239, 2.319, 15.152], [-0.206, 9.02, 15.39], [3.114, 5.614, 15.454], [-3.234, 3.888, 15.606], [-3.383, 7.521, 15.609], [-5.16, 5.545, 17.832], [1.262, 7.224, 18.146], [1.308, 3.794, 18.157], [-1.741, 5.697, 18.04], [-1.692, 2.226, 18.317], [4.692, 3.879, 18.385]]}}], "run_times": ["structure search with the learned potential PET-MAD, 2 runs (82 to 158 atoms): 355 to 1,165 s each on 16 vCPUs (AMD EPYC).", "r²SCAN relaxation in our DFT code, 2 runs (82 to 158 atoms): 205 to 246 s each on 16 vCPUs (AMD EPYC, Intel Xeon).", "r²SCAN single point in our DFT code (82 atoms): 198 s on 16 vCPUs (AMD EPYC).", "r²SCAN single point in our DFT code (158 atoms): 165 s on 16 vCPUs (AMD EPYC)."]}